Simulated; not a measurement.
{"formula": "NiInZrSe3", "space_group": "P2_1/m", "property": "Bader charges", "method": {"name": "r²SCAN, with Bader's analysis of the density", "program": "our DFT code", "known_error": "In our tests on over 100 crystals, our DFT code's and VASP's mean charges of an element differed by 0.01 e in the median, and by about 0.3 e at most, in perchlorates, where our DFT code's match a calculation with all the electrons."}, "notes": ["Sites are numbered by element in the order of the structure's list, and are given only where an element's atoms differ by 0.05 e or more.", "A Bader charge is not an oxidation state: in a salt it's usually smaller, and in an alloy it also counts how the atoms share the space.", "Our own script averages the atoms' charges, and gives any maximum of the density on a bond between two like atoms of a non-metal or metalloid to those atoms.", "Electrons between the atoms, as in an electride, count as an atom's unless the density has a maximum there.", "The remaining notes are on the crystal's structure and ground state.", "Without a U, r²SCAN can turn an insulating sulfide or selenide with moments into a metal, as r²SCAN did GaV₄S₈ in our tests, though most such metals had no gap in HSE06 either."], "caution": "The crystal's structure or ground state is in some doubt; see the notes after the results.", "structure": {"cell": {"a": 8.816, "b": 3.788, "c": 9.159, "beta": 111.22}, "sites": [["Ni", "2e", 0.0856, 0.25, 0.0927], ["In", "2e", 0.22, 0.25, 0.7357], ["Zr", "2e", 0.6929, 0.25, 0.6697], ["Se", "2e", 0.1079, 0.25, 0.3638], ["Se", "2e", 0.5373, 0.25, 0.3437], ["Se", "2e", 0.7939, 0.25, 0.9784]], "relaxed_in": "r²SCAN", "starting_structure": "a calculated one from the Alexandria database"}, "values": {"mean_charges_e": {"Ni": 0.23, "In": 0.73, "Zr": 1.94, "Se": -0.97}, "charges_of_unlike_sites_e": {"Se1": -1.0, "Se2": -1.13, "Se3": -0.76}, "mean_basin_volumes_Å3": {"Ni": 12.9, "In": 27.1, "Zr": 13.5, "Se": 29.2}}, "ground_state": {"method": "r²SCAN", "program": "our DFT code", "energy_above_hull_meV_per_atom": 91, "magnetic_order": "antiferromagnetic", "kind_of_order_is_decided_in_this_method": false}, "notes_on_the_results": {"notes": ["The remaining notes are on the crystal's structure and ground state.", "The magnetic order is undecided, since the lowest states are too close to rank with confidence. DFT often gives a metal weak moments that the real one lacks, so this one's may not be real."]}, "run_times": {"this_property": ["Our DFT code, r²SCAN single point with Bader charges (24 atoms, 160 k-points, spin-polarised): 5.5 min on 16 vCPUs (Intel Xeon)."]}}